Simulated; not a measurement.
{"property": "capture of carriers at a defect's level", "host": "β-Ga₂O₃", "formula": "Ga2O3", "space_group": "C2/m", "defect": "S on a site of O next to a vacancy of Ga", "symbol": "S_O–v_Ga", "level": "(0/-1)", "lies_on": "site 1 of Ga's 2 kinds (4 O at a mean 1.84 Å in the crystal) and site 3 of O's 3 kinds (3 Ga at a mean 1.87 Å in the crystal)", "series": ["Capture at the levels of S_O–v_Ga in β-Ga₂O₃", "Capture at the (0/-1) level of S_O in β-Ga₂O₃, alone and with a neighbouring defect", "Capture at the (0/-1) level of v_Ga in β-Ga₂O₃, alone and with a neighbouring defect"], "method": "Every value is calculated by DFT, and not measured, in our plane-wave PAW DFT code. Each is under its method's name: the screened hybrid HSE06; DD-r²SCAN, which is r²SCAN with a share of 1/ε∞ = 0.265 of unscreened exact exchange; the middle-range hybrid HISS; or plain r²SCAN, whose gap is too narrow. The cell has 170 sites, on r²SCAN's lattice, with one mean-value k-point and smooth cutoffs centred on 510 eV (HSE06 and HISS) and 540 eV (DD-r²SCAN and r²SCAN). Each charge's start came from a search of many sites, shapes and spins in r²SCAN and HSE06, on an earlier build. HSE06 relaxed those starts. To find two states that a downhill path joins, one charge's structure is then given the other charge and relaxed. Each method relaxed both states at those spins, and followed each along the line through the minima, with closed shells kept unpolarised. Lower electronic states were searched for at both minima's structures, and not at the other points. The points take a looser SCF tolerance than the default, which moved a test's energy by under 0.2 meV. Where the carrier leaves its orbital on the defect, the difference of the two curves is extended as a straight line. Levels have Kumagai and Oba's correction (Phys. Rev. B 89, 195205), and count from that method's own band edges. The ions beyond the cell are added, as a second vibration that a point charge displaces, to the relaxation energies, Huang–Rhys factors, light, barriers and cross-sections. Cross-sections follow Alkauskas, Yan and Van de Walle (Phys. Rev. B 90, 075202), on each method's anharmonic curves. All take HSE06's electron–phonon coupling with the bands within 26 meV of the edge, uncorrected for the cell's charge, and a point charge's Sommerfeld factor at HSE06's harmonic mean mass. That analysis is by our own code. There is no spin–orbit coupling, dispersion term, vibrational entropy or narrowing of the gap by vibrations.", "lab_check": {"result": "This kind missed most of the marks that were set before it was compared with measurements. Only its levels passed. The figures are HSE06's, mostly for Si, Ge and GaN, and no gate oxide or silicon nitride was checked.", "levels": "Passed in HSE06 and DD-r²SCAN, and missed in the other two. 55 of 57 were found, and missed by 0.13 eV on average (10% of the gap), and by up to 0.67. DD-r²SCAN's missed by 0.13, HISS's by 0.18 and r²SCAN's by 0.28. Differences within a host missed by 0.14 eV, which is 90% of their mean size, though those over 0.2 eV had the right sign in 93% of pairs. The only three in oxides (Ga₂O₃ and ZnO) were all about 0.4 eV too shallow (34 to 71% of their depth). HSE06's gaps of GaN and AlN are 8% too narrow, and the other hybrids' 5 to 16% too wide. Oxides' gaps may be further off.", "relaxation_energies": "Missed. 20 were too large by 0.17 eV on average (53% of the measured mean), as an offset and not a factor, and the other hybrids' were larger still. In GaN about 0.07 eV of that comes from how the measured ones are defined. Changes within a host were good to 28%, and those over 0.1 eV had the right sign in 96% of pairs. Ten phonon energies were 37% too low, largely as they leave out the ions beyond the cell.", "light": "Missed. All 16 energies were too low, by 0.45 eV on average (17%; DD-r²SCAN's missed by 12% and HISS's by 11%) and by up to 1.3 in ZnO, though changes over 0.2 eV within a host all had the right sign. Ten widths in GaN were within 11% on average, but their order was unreliable.", "cross_sections": "Missed badly. 30 of 44 got a value. The 16 that release under three times their relaxation energy were off by a median factor of 10, and by up to 10⁵. The other 14 were off by a median factor of about 6,000, and by up to 10¹⁰ or more, nearly all too low, as were all 7 at attractive centres.", "barriers": "Missed. The cross-sections' own had a value for only 11, which missed by 0.02 eV on average, or as much as their size. Of the 16 classical barriers on the curves, 8 were under 0.1 eV, and the rest were 0.12 to 2.3 eV. So a high barrier or a small cross-section here doesn't show that the real capture is slow."}, "known_error": "A random sample, of 69 levels of 25 defects, was repeated in HSE06 in a cell about twice as large, at one k-point. In gaps over 2 eV the levels moved by 0.3% of the gap on average, the relaxation energies by 1.5% of their mean and the barriers by 5% of theirs. In narrower gaps those were 1.3%, 7% and 27%, the last mostly in a few cases. Cross-sections typically moved under twofold, but at worst by over 10⁵ (in Ge). By the later, fuller set of those repeats, about one in nine distances between the minima, and one in seven Huang–Rhys factors, moved by 10% or more. Searching 26 crossings in all coordinates changed their barriers by about 20% of their mean, and lowered 5 by over 0.1 eV. In a small cell, VASP's HSE06 repeated 172 sums of the two relaxation energies to 0.3% of their mean in the wider gaps, and to 0.5% in the narrower. In one more it ended in another electronic state, and was 55% higher. A barrier that rests on an extended curve is rough. Searching 61 defects again, with three times the random moves, found a lower state at 7 of their 183 stable charges (4%).", "definitions": "Q is the mass-weighted distance along the straight line from the higher charge's minimum (x = 0) to the lower's (x = 1). A charge's relaxation energy is its energy at the other's structure above its own minimum. Its phonon energy is from the cell's curvature along Q about that minimum, and its Huang–Rhys factor counts the phonons in its relaxation. A barrier on the curves is the least classical energy at which the two states meet, with the carrier at its band's edge. Tunnelling or a crossing off the line can make a real activation energy far lower, and a repulsive centre's field adds to it. Marcus's is (released − λ)²/4λ, for the mean relaxation energy λ, where the two are within twofold. A capture is inverted if it releases more than the final charge's relaxation energy. Light's energies are vertical ones, between the level and that band's edge. They're given where they lie in the gap and both charges keep the carrier on the defect, and don't show that it glows. A width is at half height, for a Gaussian. It takes one vibration along the line for all those in the cell, and so is narrower than they would give wherever soft and stiff ones both take part. A cross-section is for direct capture by many phonons alone, into one final structure, and is the coefficient over √(3kT/m), with the density-of-states mass. It leaves out capture through excited or hydrogen-like states, other vibrations, Auger capture and light, so a real one can be far larger. The carrier is taken to be in its band, though many oxides trap holes by themselves. A host's atom between the sites, with an empty site beside it, has sometimes just swung aside by about 1 Å, with its bonds whole. A small v is a vacancy.", "notes_with_values_in_HSE06_unless_they_name_another_method": ["In this host HSE06 traps a hole with no defect, about 0.24 eV from its band's edge. So a defect binds one only by as much as its level is deeper than that.", "Some of these results are doubtful; see the notes after them."], "band_gap_eV": {"HSE06": 4.21, "DD-r²SCAN": 5.54, "HISS": 5.39, "r²SCAN": 3.02}, "level_above_valence_band_eV": {"HSE06": 2.94, "DD-r²SCAN": 3.66, "HISS": 3.55, "r²SCAN": 2.15}, "distance_between_the_minima_u½Å": {"HSE06": 3.38, "DD-r²SCAN": 3.54, "HISS": 3.62, "r²SCAN": 3.12}, "longest_move_of_an_atom_Å": {"HSE06": 0.28, "DD-r²SCAN": 0.31, "HISS": 0.31, "r²SCAN": 0.25}, "part_of_each_relaxation_energy_from_ions_beyond_the_cell_eV": 0.3, "states": [{"charge": 0, "net_spin_μB": 1, "structure_in_HSE06": "One S lies 0.81 Å from a 4-fold site of Ga, with 1 O at 1.59 Å and 1 Ga at 2.30 Å. A 3-fold site of O is empty, 1.10 Å from the S.", "relaxation_energy_eV": {"HSE06": 1.19, "DD-r²SCAN": 1.28, "HISS": 1.35, "r²SCAN": 1.03}, "phonon_energy_meV": {"HSE06": 26, "DD-r²SCAN": 26, "HISS": 27, "r²SCAN": 26}, "Huang_Rhys_factor": {"HSE06": 37.0, "DD-r²SCAN": 41.0, "HISS": 43.0, "r²SCAN": 32.0}}, {"charge": -1, "net_spin_μB": 0, "structure_in_HSE06": "One S lies 0.83 Å from a 3-fold site of O, with 1 O at 1.66 Å and 2 Ga at 2.22 to 2.53 Å. A 4-fold site of Ga is empty, 1.04 Å from the S.", "relaxation_energy_eV": {"HSE06": 1.33, "DD-r²SCAN": 1.4, "HISS": 1.42, "r²SCAN": 1.19}, "phonon_energy_meV": {"HSE06": 29, "DD-r²SCAN": 29, "HISS": 29, "r²SCAN": 30}, "Huang_Rhys_factor": {"HSE06": 39.0, "DD-r²SCAN": 42.0, "HISS": 43.0, "r²SCAN": 34.0}}], "electron_capture": {"reaction": "S_O–v_Ga(0) + e⁻ → S_O–v_Ga(-1)", "centre": "neutral", "energy_released_eV": {"HSE06": 1.27, "DD-r²SCAN": 1.88, "HISS": 1.84, "r²SCAN": 0.87}, "barrier_on_the_curves_eV": {"HSE06": 0.0, "DD-r²SCAN": 0.04, "HISS": 0.03, "r²SCAN": 0.02}, "Marcus's_barrier_eV": {"HSE06": 0.0, "DD-r²SCAN": 0.05, "HISS": 0.04, "r²SCAN": 0.01}, "emitted_light_eV": {"DD-r²SCAN": 0.48, "HISS": 0.42}, "absorbed_light_that_frees_the_carrier_eV": {"HSE06": 2.45, "DD-r²SCAN": 3.16, "HISS": 3.19, "r²SCAN": 1.9}, "direct_multiphonon_cross_section_at_300_K_cm²": {"HSE06": 1.9e-16, "DD-r²SCAN": 7.4e-17, "HISS": 1e-16, "r²SCAN": 7.2e-17}, "its_range_among_the_hybrids_in_decades": 0.4, "in_HSE06": {"coupling_eV_per_u½Å": 0.0041, "coupling_taken_at": "S_O–v_Ga(-1)", "Sommerfeld_factor_at_300_K": 1.0, "coefficient_at_300_K_cm³_per_s": 4.4e-09, "cross_section_cm²": {"150 K": 3.3e-16, "450 K": 1.4e-16}, "its_activation_energy_near_300_K_eV": -0.02}}, "hole_capture": {"reaction": "S_O–v_Ga(-1) + h⁺ → S_O–v_Ga(0)", "centre": "attractive", "energy_released_eV": {"HSE06": 2.94, "DD-r²SCAN": 3.66, "HISS": 3.55, "r²SCAN": 2.15}, "barrier_rests_on_an_extended_curve_in": "DD-r²SCAN and HISS", "Marcus's_barrier_eV": {"HSE06": 0.56, "DD-r²SCAN": 1.01, "HISS": 0.85, "r²SCAN": 0.24}, "emitted_light_eV": {"HSE06": 1.75, "DD-r²SCAN": 2.38, "HISS": 2.2, "r²SCAN": 1.13}, "its_width_at_0_K_eV": {"HSE06": 0.48, "DD-r²SCAN": 0.5, "HISS": 0.51, "r²SCAN": 0.46}, "absorbed_light_that_frees_the_carrier_eV": {"DD-r²SCAN": 5.06, "HISS": 4.97}, "doubts_on_the_cross_section": "An attractive centre often captures much faster through its hydrogen-like states.", "direct_multiphonon_cross_section_at_300_K_cm²": {"HSE06": 8.5e-22, "DD-r²SCAN": "under 1e-24", "HISS": "under 1e-24", "r²SCAN": 1.4e-17}, "in_HSE06": {"coupling_eV_per_u½Å": 0.012, "coupling_taken_at": "S_O–v_Ga(0)", "Sommerfeld_factor_at_300_K": 28.0, "coefficient_at_300_K_cm³_per_s": 5.2e-15, "cross_section_cm²": {"150 K": 1.6e-22, "450 K": 6.9e-21}, "its_activation_energy_near_300_K_eV": 0.11}}, "agreement_between_methods": {"the_level_lies": {"in the gap's upper half": "HSE06, DD-r²SCAN, HISS and r²SCAN"}, "the_lower_barrier_on_the_curves_is": {"the electron's": "HSE06, DD-r²SCAN, HISS and r²SCAN"}, "the_electron's_capture_is": {"not inverted": "HSE06 and r²SCAN", "inverted": "DD-r²SCAN and HISS"}, "the_hole's_capture_is": {"inverted": "HSE06, DD-r²SCAN, HISS and r²SCAN"}, "range_of_λ_among_the_hybrids_as_percent_of_its_mean": 9}, "atoms_in_HSE06": {"orbital_that_takes_the_carrier": "By Löwdin's projections at x = 0.5 and one k-point, which can make like atoms differ, it has 49% on S1 (mostly p), 17% on O2 (mostly p) and 11% on O1 (mostly p), and 1% on the half of the atoms that is furthest from the defect.", "bonds_and_near_distances_that_change_most_Å_from_0_to_-1": ["Ga2–S1 2.994 → 2.533", "S1–O2 2.40 → 2.71", "Ga2–O5 1.901 → 2.002", "Ga2–O4 2.079 → 2.161", "O2–Ga4 1.980 → 1.899", "Ga3–O1 2.019 → 1.939", "Ga1–S1 2.295 → 2.220"], "columns": "atom | place at x = 0, in Å from the defect's middle | move to x = 1, in Å | moments at x = 0 and 1, in μB | Bader charges likewise", "nearest_atoms": ["S1 | -0.35 0.38 -0.19 | 0.23 -0.14 0.08 | 0.51 0.00 | 0.65 0.18", "O1 | -0.90 0.85 -1.60 | 0.23 -0.07 0.03 | 0.12 0.00 | -1.28 -1.25", "Ga1 | -0.85 -1.85 -0.18 | 0.06 -0.02 0.02 | 0.02 0.00 | 1.80 1.79", "Ga2 | 2.47 -0.34 0.53 | -0.17 0.03 -0.11 | 0.03 0.00 | 1.98 1.90", "O2 | -2.09 1.11 1.31 | -0.09 0.06 0.08 | 0.20 0.00 | -1.22 -1.31", "O3 | 0.47 2.75 0.22 | 0.03 -0.01 -0.01 | 0.01 0.00 | -1.31 -1.31", "Ga3 | -0.75 -0.48 -3.11 | 0.05 0.00 0.06 | 0.01 0.00 | 2.05 2.04", "Ga4 | -2.14 2.63 2.58 | -0.04 0.00 0.03 | 0.01 0.00 | 2.05 2.04", "O5 | 4.25 -0.41 1.20 | -0.09 0.00 -0.03 | 0.00 0.00 | -1.35 -1.35"]}, "curves_in_HSE06": {"columns": "x | Q in u½Å | the cell's energy in eV above its own minimum, of S_O–v_Ga(0) | of S_O–v_Ga(-1). Brackets mark a point that the curve leaves out, as one charge's electrons are changing their state there or before it, and a dash one that wasn't obtained.", "points": ["-1.59 | -5.38 | 2.487 | –", "-1.17 | -3.96 | 1.402 | (3.671)", "-0.78 | -2.63 | 0.609 | (2.837)", "-0.39 | -1.31 | 0.148 | 1.910", "0.00 | 0.00 | 0.000 | 1.037", "0.25 | 0.85 | 0.058 | 0.596", "0.50 | 1.69 | 0.230 | 0.272", "0.75 | 2.54 | 0.508 | 0.070", "1.00 | 3.38 | 0.889 | 0.000", "1.36 | 4.58 | 1.611 | 0.159", "1.68 | 5.69 | 2.491 | 0.634", "1.98 | 6.70 | (3.565) | 1.447", "2.26 | 7.65 | – | 2.662"]}, "host_crystal": {"primitive_cell_Å": ["0.0000 3.0398 0.0000", "-1.3888 0.0000 5.6410", "6.1283 -1.5199 0.0022"], "supercell_matrix": [[-2, -2, -1], [-4, 1, 0], [1, -1, -2]], "nearest_image_Å": 12.6, "means_over_directions_in_r²SCAN": {"optical_permittivity": 3.78, "static_permittivity": 11.0, "mean_longitudinal_optical_phonon_meV": 80}, "masses_of_one_band_and_valley_in_HSE06": {"electron": {"density_of_states": 0.27, "harmonic_mean": 0.27}, "hole": {"density_of_states": 3.7, "harmonic_mean": 3.6}}}, "notes_on_the_results": {"notes_with_values_in_HSE06_unless_they_name_another_method": ["The search for starts, in HSE06 or r²SCAN, met a state well under its own lowest S_O–v_Ga(0), at this charge or another, in which the host had rearranged further or another defect had formed. That state wasn't taken as a start.", "The search for starts, in HSE06 or r²SCAN, met a state well under its own lowest S_O–v_Ga(-1), at this charge or another, in which the host had rearranged further or another defect had formed. That state wasn't taken as a start."]}, "run_times": ["HSE06 relaxation and search for lower electronic states in our DFT code, 3 runs (169 atoms): 28 to 30 s each on one H100.", "HSE06 in our DFT code: both charges' relaxations, the points of both curves, and the searches for lower electronic states (169 atoms): 187 s on one H100.", "HSE06 relaxation of the perfect supercell, and band edges in the primitive cell, in our DFT code (170 atoms): 19 s on one H200.", "HSE06 electron–phonon couplings with the band edges in our DFT code (169 atoms): 169 s on one H100.", "DD-r²SCAN in our DFT code: both charges' relaxations, the points of both curves, and the searches for lower electronic states (169 atoms): 246 s on one H100.", "DD-r²SCAN relaxation of the perfect supercell, and band edges in the primitive cell, in our DFT code (170 atoms): 17 s on one H200.", "HISS in our DFT code: both charges' relaxations, the points of both curves, and the searches for lower electronic states (169 atoms): 303 s on one H100.", "HISS relaxation of the perfect supercell, and band edges in the primitive cell, in our DFT code (170 atoms): 51 s on one H200.", "r²SCAN in our DFT code: both charges' relaxations, the points of both curves, and the searches for lower electronic states (169 atoms): 867 s on 32 vCPUs (Intel Xeon 6975P-C).", "r²SCAN relaxation of the perfect supercell, and band edges in the primitive cell, in our DFT code (170 atoms): 20 s on 32 vCPUs (AMD EPYC)."]}